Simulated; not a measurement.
{"formula": "YScZn6", "space_group": "P4/mmm", "property": "relaxed structure and formation energy", "method": {"name": "r²SCAN", "program": "dft", "known_error": "On alloys and other crystals with few anions or none in our tests, it missed measured formation enthalpies by 0.05 eV per atom and volumes by 1.5% on average. Its competing phases and elements may have used any of our builds. Put on one zero, their energies agreed within 0.13 meV per atom in nine of ten, but about one magnetic run in fifty ended in another state."}, "notes": ["A learned potential took the relaxation's first steps, and DFT finished it. No distortion of lower symmetry was looked for, except any that an order of spins or orbitals brings, so the crystal may be unstable against one.", "The hull is built from a list of measured and predicted phases of these elements, in the same method. Most of those were relaxed by a learned potential and then loosely by DFT, which in a few left the potential's cell as it was.", "In our tests the cohesive energies of 22 transition metals missed by 0.4 eV per atom on average, and a compound carries its elements' errors in proportion.", "The states at the Fermi level are averaged over about 0.1 eV.", "A label such as Zn1 counts that element's sites, in the structure's order.", "The formation energy is relative to hcp Y (ferromagnetic in r²SCAN, unlike the real metal; the moments lower that metal by about 40 meV per Y atom), hcp Sc (ferromagnetic in r²SCAN, unlike the real metal; the moments lower that metal by about 40 meV per Sc atom) and hcp Zn.", "Our list of phases has no other structure of this formula, so none was compared."], "values": {"formation_energy_eV_per_atom": -0.303, "energy_above_hull_meV_per_atom": 81, "cohesive_energy_eV_per_atom": 2.43, "band_gap_eV": 0.0, "states_at_fermi_level_per_eV_per_atom": 0.3, "unenhanced_sommerfeld_coefficient_mJ_per_K2_per_mol_of_atoms": 0.7, "density_g_per_cm3": 6.55, "volume_Å3_per_atom": 16.69, "magnetic_order": "none", "dimensions_of_bonding": 3, "is_polar": false, "nearest_neighbours_Å": {"Sc–Zn": 2.73, "Zn–Zn": 2.73, "Y–Zn": 2.85}, "neighbours": {"Y": "14 Zn (8 at 2.85 and 6 at 3.22 Å)", "Sc": "14 Zn (8 at 2.73 and 6 at 3.22 Å)", "Zn1": "8 Zn at 2.73 Å, 2 Y at 3.22 Å and 4 Sc at 3.22 Å", "Zn2": "8 Zn at 2.85 Å, 2 Sc at 3.22 Å and 4 Y at 3.22 Å", "Zn3": "2 Sc at 2.73 Å, 9 Zn at 2.73 to 3.22 Å and 2 Y at 2.85 Å"}, "lowest_mixture_of_other_formulas": [{"formula": "YSc2Zn9", "space_group": "R-3m", "share_of_atoms": 0.75, "formation_energy_eV_per_atom": -0.377, "structure_is_from": "Alexandria"}, {"formula": "YZn3", "space_group": "Pnma", "share_of_atoms": 0.25, "formation_energy_eV_per_atom": -0.407, "structure_is_from": "the Materials Project"}], "energy_above_that_mixture_meV_per_atom": 81}, "structure": {"cell": {"a": 4.556, "c": 6.431}, "sites": [["Y", "1a", 0, 0, 0], ["Sc", "1d", 0.5, 0.5, 0.5], ["Zn", "1b", 0, 0, 0.5], ["Zn", "1c", 0.5, 0.5, 0], ["Zn", "4i", 0, 0.5, 0.2661]], "relaxed_in": "r²SCAN", "before_relaxation": {"source": "a calculated one from the Open Quantum Materials Database", "space_group": "P4/mmm", "cell": {"a": 4.586, "c": 6.498}, "sites": [["Y", "1a", 0, 0, 0], ["Sc", "1d", 0.5, 0.5, 0.5], ["Zn", "1b", 0, 0, 0.5], ["Zn", "1c", 0.5, 0.5, 0], ["Zn", "4i", 0, 0.5, 0.2643]]}}, "notes_on_the_results": {"notes": ["No lower state came from starting with parallel or opposed spins."]}, "run_times": {"relaxation_and_ground_state": ["The learned potential PET-MAD, first guess at the structure, which DFT may not use (8 atoms): 13 s on 4 vCPUs (AMD EPYC).", "r²SCAN single point, 9 runs: from 6 s (8 atoms, 256 k-points, light settings) to 23 s (16 atoms, 128 k-points, spin-polarised, light settings) on 4 vCPUs (AMD EPYC), summing to 1.8 min.", "r²SCAN single point (16 atoms, 128 k-points, spin-polarised, light settings): 13 s on 16 vCPUs (AMD EPYC).", "r²SCAN relaxation (8 atoms, 256 k-points, 4 steps): 8 s on 4 vCPUs (AMD EPYC).", "r²SCAN single point with band energies (8 atoms, 360 k-points, bands at 157 k-points): 15 s on 4 vCPUs (AMD EPYC).", "Together these used 13 vCPU-minutes."]}}